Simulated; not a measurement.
{"formula": "Ba12Pt5Ag", "space_group": "C2/m", "property": "electric field gradients and quadrupole couplings", "method": {"name": "r²SCAN+rVV10", "program": "dft", "known_error": "In our tests on 74 crystals, 83 quadrupole couplings of various elements lay typically 10% from the measured ones, and within 25% four times in five, though small ones can be far off."}, "notes": ["Spin–orbit coupling is left out, which can move the gradients at and beside Pt. In our tests it moved some heavy elements' by next to nothing, and Bi's in Bi₂Se₃ by over half."], "caution": "Some of these results are doubtful; see the notes after them.", "structure": {"cell": {"a": 7.928, "b": 13.732, "c": 15.247, "beta": 100}, "sites": [["Ba", "4i", 0.1863, 0, 0.6163], ["Ba", "4i", 0.3712, 0, 0.1128], ["Ba", "8j", 0.1301, 0.1666, 0.8903], ["Ba", "8j", 0.2151, 0.3238, 0.6164], ["Pt", "2a", 0, 0, 0], ["Pt", "4g", 0, 0.3343, 0], ["Pt", "4h", 0, 0.1667, 0.5], ["Ag", "2d", 0, 0.5, 0.5]], "relaxed_in": "r²SCAN+rVV10", "starting_structure": "a calculated one from the Alexandria database"}, "values": {"sites": null}, "ground_state": {"method": "r²SCAN+rVV10", "program": "dft", "energy_above_hull_meV_per_atom": 14, "magnetic_order": "none"}, "notes_on_the_results": {"notes": ["The gradients are for atoms at rest. Vzz is the tensor's principal value of largest size, in 10²¹ V/m², and η its asymmetry. A site's number counts its element's sites in the structure's order. None is given as a value, since a gradient at Pt didn't settle.", "At Pt1, Vzz = −3.28 at 66° to its shortest bond (to Ba) and η = 0.36.", "At Pt2, Vzz = −3.04 at 64° to its shortest bond (to Ba) and η = 0.22.", "The gradient at Pt3 didn't settle, since its Vzz of about +0.38 changes by 0.26 on a coarser mesh of k-points.", "By Löwdin's projections, Pt1's d orbitals hold 9.20 electrons, and dxy + dx²−y² − (dxz + dyz)/2 − dz² is −0.01, with z along the axis of Vzz; Pt2's d orbitals hold 9.20 electrons, and dxy + dx²−y² − (dxz + dyz)/2 − dz² is −0.01, with z along the axis of Vzz. These counts move charge from anions to cations, so they compare only between sites with like neighbours, and to about 0.03 electron. A positive imbalance makes Vzz more positive, but uneven p orbitals, which aren't counted, often outweigh it.", "Vzz at other sites: Ba1 +1.42, Ba2 −0.20, Ba3 +0.28, Ba4 +1.41, Ag −1.24. Vzz at Ba2 is unsure, since it changes much with the k-points.", "At another element's site that isn't called unsure, a coarser mesh of k-points may change the gradient by up to a quarter, or by 0.04 × 10²¹ V/m² where it is small."]}, "run_times": {"this_property": ["r²SCAN+rVV10 single point with electric field gradients, 2 runs (18 atoms, 800 eV cutoff): 81 s (120 k-points) and 3.6 min (256 k-points) on 16 vCPUs (AMD EPYC).", "r²SCAN+rVV10 single point (18 atoms, 120 k-points): 56 s on 16 vCPUs (AMD EPYC).", "Together these used 94 vCPU-minutes."]}}